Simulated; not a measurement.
{"formula": "BaAgSeF", "space_group": "P4/nmm", "property": "point defect", "of": {"defect": "Ba vacancy"}, "method": {"name": "HSE06 supercell at one k-point, with the atoms held where r²SCAN left them after a search in PBEsol, and corrected for its size", "program": "VASP 6.6.1, with our DFT code for the band gap and the permittivities, and pydefect 0.10.1 for the correction"}, "notes": ["Charges from +2 to −2 were calculated, in a supercell of 48 atoms whose images lie 9.7 Å apart. There, at one mean-value k-point, away from Γ, VASP relaxed 21 defect structures with PBEsol, and then, with r²SCAN, the best at each charge that the defect held. A relaxation stops, often at its first step in the second functional, once it is predicted to gain under 4 meV more in the first or 8 meV in the second, and that gain is counted. One that runs out of steps may have up to 50 meV left. The size correction (after Kumagai and Oba) uses a static permittivity of 12.7 to 14.8 by axis.", "At a charge of 0 or above, the vacancy's holes can bond the anions around it in many ways. So further starting structures brought those anions together, or moved one towards the empty site. The most promising new structures, if any, were also relaxed in r²SCAN, and count where it finds them clearly lower. A still lower one isn't ruled out.", "The remaining notes are on the crystal's structure and ground state.", "r²SCAN puts Cu's and Ag's filled d levels too high, so such a compound's gap is typically 0.6 to 1.1 eV too narrow, and can close."], "caution": "Some of these results are doubtful; see the notes after them.", "values": {"host_band_gap_eV": 2.27, "stable_charges": null, "transition_levels": [{"charges": "0/-1", "above_valence_band_eV": null, "below_conduction_band_eV": null}, {"charges": "-1/-2", "above_valence_band_eV": null, "below_conduction_band_eV": null}]}, "structure": {"origin_choice": 2, "cell": {"a": 4.354, "c": 9.489}, "sites": [["Ag", "2a", 0.75, 0.25, 0], ["Ba", "2c", 0.25, 0.25, 0.3411], ["Se", "2c", 0.25, 0.25, 0.8185], ["F", "2b", 0.75, 0.25, 0.5]], "relaxed_in": "r²SCAN", "starting_structure": "a calculated one from the Materials Project"}, "ground_state": {"method": "r²SCAN", "program": "our DFT code", "energy_above_hull_meV_per_atom": 0, "magnetic_order": "none"}, "notes_on_the_results": {"notes": ["VASP then ran HSE06 on two of the defect's structures and on the perfect cell, with the atoms held. Those are the states that were stable in r²SCAN or might become so, and the hybrid hasn't tested any other charge. The valence-band top is the perfect cell's highest level, moved by r²SCAN's step from its k-point to the true top, and the gap of 2.3 eV is HSE06's by our DFT code.", "As the Fermi level rises through the gap, the defect's charge seems to go from 0 to −1, then −2. (0/−1) isn't settled: at a charge of 0, a further hole may well be held like the one before it, but this method can't show by how much. (−1/−2) isn't settled: at a charge of −1, no state was found that holds its hole, but with a calculated band mass of 1.1 free-electron masses that would be bound too tightly for a hydrogen-like model. It isn't known whether the defect can turn positive.", "Counting from the valence-band top, the study from r²SCAN's energies, in the same gap, has (0/−1) not settled; (−1/−2) not settled. Not all of that study's levels are settled.", "At a charge of −2, its 4 nearest F (at first 2.65 Å away) move about 0.3 Å outwards.", "In HSE06 some of the charge is in a band at a charge of −1, so that state is left out.", "These further numbers aren't settled. A state at a charge of −1 isn't counted, since some of the charge is in a band. If it is counted, then by HSE06's own states, at −1 and −2, (−1/−2) lies 0.43 eV above the valence-band top. The energy of so spread a hole depends on the cell. At its one k-point, the perfect crystal's highest filled level lies 0.12 eV below the valence-band top, and the hole gains up to 0.12 eV by exchange with itself."], "on_the_method": {"known_error": "This sort of defect wasn't checked systematically, but donors' levels deeper than 0.1 eV were 0.3 eV from measured ones on average, and anion vacancies' 0.5 eV."}}, "run_times": {"this_property": ["Our DFT code, r²SCAN single point (8 atoms, 64 k-points): 11 s on 4 vCPUs (AMD EPYC).", "Our DFT code, HSE06 single point (8 atoms, 64 k-points): 13 s on 16 vCPUs (AMD EPYC).", "Our DFT code, r²SCAN single point with band energies (8 atoms, 147 k-points, bands at 4 k-points): 11 s on 4 vCPUs (AMD EPYC).", "Our DFT code, r²SCAN DFPT Γ-point phonons, permittivity and Born charges with their ground state (8 atoms, 72 k-points, further k-points of its own for the field's response): 31 s on 16 vCPUs (AMD EPYC).", "pydefect, finite-size charge corrections, 17 runs: 1 to 3 s each on 4 vCPUs, summing to 40 s.", "Its runs, timed or not, include those on the perfect crystal, and the semilocal search for the defect's structures."]}}